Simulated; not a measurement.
{"formula": "C3H9Br2N", "space_group": "P2_1/c", "property": "band gap", "method": {"name": "HSE06, without phonons or spin–orbit coupling, but for the values that name the coupling", "program": "dft", "known_error": "In our tests on crystals of molecules or rare-gas atoms, HSE06's gap was 2 to 4.6 eV narrower than our G₀W₀'s and 3.8 narrower than one measured band gap, though 0.3 above one edge of absorption."}, "caution": "The crystal's structure or ground state is in some doubt; see the notes after the results.", "values": {"band_gap_eV": 5.72, "gap_type": "direct", "valence_top_at": "Γ", "conduction_bottom_at": "Γ", "least_direct_gap_eV": 5.72, "band_gap_with_spin_orbit_eV": 5.63}, "structure": {"cell": {"a": 5.43, "b": 8.609, "c": 14.648, "beta": 105.66}, "sites": [["C", "4e", 0.0016, 0.184, 0.3934], ["C", "4e", 0.0294, 0.5906, 0.2692], ["C", "4e", 0.1462, 0.7405, 0.04], ["H", "4e", -0.016, 0.2639, 0.5292], ["H", "4e", 0.0895, -0.0083, 0.2612], ["H", "4e", 0.0924, 0.1849, 0.2188], ["H", "4e", 0.139, 0.2296, 0.8832], ["H", "4e", 0.1079, 0.0791, 0.4224], ["H", "4e", 0.1673, 0.5604, 0.3356], ["H", "4e", 0.2964, 0.6609, 0.0337], ["H", "4e", 0.2888, 0.734, 0.2314], ["H", "4e", 0.2891, 0.5522, 0.19], ["N", "4e", 0.1704, 0.6424, 0.2009], ["Br", "4e", 0.3161, 0.5608, 0.5834], ["Br", "4e", 0.4597, 0.1454, 0.6315]], "relaxed_in": "r²SCAN+rVV10", "starting_structure": "a measured one from the Crystallography Open Database"}, "ground_state": {"method": "r²SCAN+rVV10", "program": "dft", "energy_above_hull_meV_per_atom": 92, "band_gap_eV": 4.8, "magnetic_order": "none"}, "notes_on_the_results": {"notes": ["The gap with spin–orbit coupling is HSE06's, less the 0.09 eV that the coupling takes from the gap in r²SCAN on this structure.", "The remaining notes are on the crystal's structure and ground state.", "The crystal's relaxation moved far from the starting structure.", "Its volume ends 7% smaller and its cell's b ends 10% shorter than in the measured structure from which it began. The calculation leaves out thermal and zero-point expansion."]}, "run_times": {"this_property": ["HSE06 single point with band energies (60 atoms, 18 k-points, bands at 7 k-points): 20 s on 32 vCPUs (AMD EPYC).", "r²SCAN single point, 2 runs (60 atoms): 5 s (16 k-points) and 15 s (60 k-points) on 16 vCPUs.", "r²SCAN single point with band energies, 2 runs (60 atoms, 16 k-points): 10 s (bands at 26 k-points) and 24 s (bands at 66 k-points) on 16 vCPUs (Intel Xeon).", "r²SCAN+SOC single point with band energies (60 atoms, 16 k-points, with a search for the band edges over many further k-points): 18 s on 16 vCPUs (Intel Xeon).", "Together these used 30 vCPU-minutes.", "Of these, the runs added for a study of the band edges with spin–orbit coupling (methods run: r²SCAN, r²SCAN+SOC) used 19 vCPU-minutes.", "A calculation may also rest on runs that weren't added for it."]}}